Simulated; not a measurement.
{"material": "amorphous Sb₂₂Te₅₉Se₁₉", "nominal_atomic_percent": {"Sb": 22.0, "Se": 19.0, "Te": 59.0}, "how_its_cells_were_made": "A learned potential (a NEP) cooled 6 melts of about 100 atoms (starting temperature 1200 K) at 0.7 K/ps, under 0.3 GPa, and another, PET-MAD, annealed them. VASP, in r²SCAN+rVV10 without spin, then relaxed each glass's atoms and volume at 0 K. The melts were cooled under a load, which was chosen to bring six trial glasses near their measured densities. So fast a quench leaves more disorder than a real glass has, and the composition may really crystallise or unmix.", "cell": "Number 2 of 6. One cell's values scatter about the glass's.", "atoms_in_the_cell": {"Sb": 22, "Se": 19, "Te": 59}, "structure": {"method": "A learned potential's quench, last relaxed in r²SCAN+rVV10 by our DFT code.", "cubic_cell_side_angstrom": 15.01, "positions_angstrom": {"Sb": [[1.81, 3.34, 3.6], [8.6, 5.58, 0.9], [5.1, 11.08, 2.8], [6.39, 12.82, 6.76], [12.15, 12.51, 14.72], [7.16, 2.17, 10.61], [13.41, 7.41, 13.73], [11.49, 7.82, 2.19], [13.09, 2.53, 8.49], [6.27, 3.9, 3.27], [3.57, 7.77, 0.77], [12.81, 10.03, 5.69], [0.94, 10.33, 2.62], [6.43, 2.21, 14.66], [8.81, 9.81, 5.73], [13.41, 14.11, 3.5], [6.49, 4.64, 7.1], [8.59, 13.87, 13.24], [3.48, 11.1, 14.09], [4.47, 0.25, 3.64], [4.98, 8.11, 6.12], [0.86, 1.03, 10.8]], "Se": [[6.56, 7.1, 7.93], [13.44, 11.93, 2.16], [12.53, 9.3, 0.26], [2.05, 0.77, 4.55], [11.1, 14.88, 2.63], [5.43, 9.74, 0.12], [6.72, 10.38, 7.57], [5.97, 5.57, 1.29], [10.89, 10.04, 3.88], [8.38, 2.49, 12.92], [1.72, 9.26, 14.66], [0.57, 3.08, 9.26], [3.28, 9.13, 3.35], [13.64, 2.91, 12.66], [6.11, 14.56, 14.88], [4.38, 2.49, 2.09], [4.41, 12.5, 5.12], [14.46, 8.42, 3.62], [0.95, 11.86, 4.8]], "Te": [[13.53, 5.06, 11.06], [4.59, 3.63, 9.03], [11.89, 5.19, 0.54], [10.86, 12.58, 11.94], [11.61, 0.29, 0.13], [12.67, 7.15, 6.34], [8.9, 8.42, 1.21], [8.66, 1.0, 5.03], [14.68, 11.27, 8.45], [11.24, 6.17, 12.27], [3.27, 2.18, 12.28], [9.19, 5.66, 4.11], [4.38, 8.87, 11.14], [12.03, 13.33, 5.91], [1.6, 5.93, 12.35], [6.5, 12.4, 11.84], [0.13, 4.38, 5.76], [6.89, 8.43, 4.0], [10.96, 10.79, 7.93], [8.36, 2.4, 1.65], [3.1, 2.14, 7.08], [8.26, 7.09, 13.34], [5.73, 1.43, 5.97], [2.53, 6.39, 8.18], [5.15, 0.2, 11.42], [1.74, 8.44, 9.87], [1.34, 4.25, 14.51], [1.76, 10.53, 6.81], [13.8, 9.61, 11.85], [7.13, 5.98, 11.01], [8.73, 11.87, 0.24], [4.16, 11.35, 9.35], [4.24, 6.58, 13.0], [0.98, 7.23, 5.87], [9.94, 6.97, 6.96], [4.29, 5.42, 5.22], [11.65, 1.5, 11.87], [2.89, 0.24, 14.46], [13.78, 1.64, 5.93], [8.02, 10.37, 10.57], [10.93, 3.52, 4.37], [10.48, 8.46, 9.39], [13.73, 7.98, 9.61], [1.04, 6.08, 1.59], [3.0, 12.7, 1.48], [14.45, 2.46, 2.19], [9.72, 1.62, 7.5], [12.93, 0.01, 9.74], [2.45, 14.72, 8.83], [8.82, 4.49, 9.38], [0.14, 0.22, 14.69], [9.81, 10.03, 12.67], [13.21, 4.84, 3.07], [14.51, 13.91, 7.21], [14.7, 12.82, 13.35], [2.19, 12.51, 10.8], [8.61, 12.6, 4.97], [7.31, 13.63, 2.04], [8.54, 14.97, 9.38]]}}, "density": {"method": "The volume that VASP's r²SCAN+rVV10 gave after the learned potential's quench.", "known_error": "It was about 4% under the measured density in 32 chalcogenide glasses and films.", "g_per_cm3": 5.75}, "thermal_conductivity": {"method": "Calculated by the harmonic theory of Allen and Feldman, in r²SCAN+rVV10 without spin, by our plane-wave PAW DFT code. That relaxed the cell's atoms again at its volume, to 0.003 eV/Å, and found its force constants by perturbation theory, at 300 eV and Γ. They were interpolated to 4×4×4 wavevectors. The long-ranged forces of the Born charges are left out in this cell, where the filled and empty levels at that k-point, which may be a defect's, lie within 0.5 eV, and the levels there are smeared by 0.05 eV. A mode's diffusivity sums its couplings to the others by the heat flux, and we gave that sum's delta function a Gaussian's standard deviation of 0.27 meV, which is four spacings of the lower half of the modes. The modes have Bose–Einstein statistics, and the structure is frozen at every temperature. Anharmonicity, the long free paths of sound waves, any electrons' heat and a film's interfaces are left out.", "known_error": "It usually reads low, and it failed its check on changes. For about 35 chalcogenide glasses and films at room temperature, it gave a median of about 0.75 of the measured value, and 0.6 to 1.15 for eight in ten. Most bulk selenides read about 0.7, as did Ge₂Sb₂Te₅, the best-measured film, while one laboratory's films and two Te-rich glasses mostly read high. It followed the changes among bulk Ge–Ga–Se glasses, but among like tellurides it did worse than assuming none. Other temperatures are unchecked, and many such glasses soften or crystallise below 600 K.", "cautions": ["Some of these results are doubtful; see the notes after them."], "at_300_k_w_per_m_k": 0.16, "along_x_y_and_z_at_300_k_w_per_m_k": [0.159, 0.155, 0.166], "by_temperature_w_per_m_k": {"100 K": 0.15, "150 K": 0.156, "200 K": 0.158, "250 K": 0.159, "300 K": 0.16, "400 K": 0.16, "500 K": 0.161, "600 K": 0.161}, "notes_on_the_results": {"cautions": ["In this cell, some interpolated modes away from Γ are imaginary, and are left out."]}}, "run_times": ["r²SCAN+rVV10 relaxation, perturbation theory and Allen–Feldman sums in our DFT code (100 atoms): 3,122 s on 16 vCPUs (AMD EPYC)."]}